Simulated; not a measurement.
{"formula": "Cu3TaTe3Se", "space_group": "R3m", "property": "spin–orbit splittings at the band edges", "method": {"name": "r²SCAN with spin–orbit coupling", "program": "dft", "known_error": "In our tests on 11 semiconductors with no atom heavier than tellurium, r²SCAN's split-off energies were typically 5% under the measured ones (in Carrier and Wei, arXiv:cond-mat/0403409), while its gaps are usually too narrow, and its spin splittings have had only one test against measurement (Sakano et al., arXiv:1205.3005)."}, "notes": ["The bands, and so the gap, were made self-consistent with spin–orbit coupling, with no atom moved.", "Coordinates of k are in the reciprocal axes of the conventional cell.", "The remaining notes are on the crystal's structure and ground state.", "r²SCAN+rVV10 puts Cu's and Ag's filled d levels too high, so such a compound's gap is typically 0.6 to 1.1 eV too narrow, and can close."], "values": {"r²SCAN_gap_without_the_coupling_eV": 1.24, "r²SCAN_gap_with_the_coupling_eV": 1.17, "valence_top_at": "near k = (0.01, 0, 1.5)", "conduction_bottom_at": "near k = (0.47, 0.06, 0.49)", "valence_spin_splitting_meV": 6, "valence_spin_splitting_coefficient_α_eV_Å": 0.26, "conduction_spin_splitting_meV": 49, "conduction_spin_splitting_coefficient_α_eV_Å": 0.51}, "structure": {"cell": {"a": 8.21, "c": 10.213}, "sites": [["Cu", "9b", 0.1645, 0.8355, 0], ["Ta", "3a", 0, 0, 0.1674], ["Te", "9b", 0.1757, 0.8243, 0.2537], ["Se", "3a", 0, 0, 0.9283]], "relaxed_in": "r²SCAN+rVV10", "starting_structure": "a guess, made by putting other elements into another crystal's structure, and relaxing or resizing it with learned potentials"}, "ground_state": {"method": "r²SCAN+rVV10", "program": "dft", "energy_above_hull_meV_per_atom": 2, "magnetic_order": "none"}, "notes_on_the_results": {"notes": ["Without the coupling, the valence edge at the zone-boundary point k = (0, 0, 1.5) has three levels within 184 meV. With it, the second pair of levels there lies 195 meV lower than the first, and the third 329 meV lower. The closest fit to one threefold level has a split-off energy of 187 meV. That doesn't count as a value, since the fit misses one of the levels by 24 meV.", "Without the coupling, the conduction edge isn't a threefold level that lies clear of the other bands, so it gets no split-off energy.", "Spins at the valence edge: the band's two branches lie 5.7 meV apart. The edge lies 0.011 Å⁻¹ from the zone-boundary point k = (0, 0, 1.5), where time reversal makes them meet, and 1.4 meV higher than the band there. Near that point they part by 2αk, with a linear coefficient α of 0.26 eV Å across [0 0 1] and next to nothing along it. The spins circle round the point at right angles to k, in Rashba's pattern. Their component along any one axis makes up at most 50% of their squared length, with each direction of k weighted by its splitting squared. Rashba's pattern makes up 100% of the spins' squared length, with the same weights.", "Spins at the conduction edge: the band's two branches lie 49 meV apart. The edge lies 0.049 Å⁻¹ from the zone-boundary point k = (0.5, 0, 0.5), where time reversal makes them meet, and 11 meV lower than the band there. Near that point they part by 2αk, with a linear coefficient α of 0.51 eV Å along [0 1 0], 0.35 roughly along [2 1 −2], and next to nothing at right angles to both. The spins turn the opposite way to k as k goes round the point, in Dresselhaus's pattern. Their component along any one axis makes up at most 68% of their squared length, with each direction of k weighted by its splitting squared. The points that are equivalent to it, or nearly, have other axes, and over them all the share is 49%. Rashba's pattern makes up 4% of the spins' squared length, with the same weights."]}, "run_times": {"this_property": ["r²SCAN single point, 2 runs (8 atoms): 11 s (54 k-points) and 22 s (200 k-points) on 4 vCPUs (AMD EPYC).", "r²SCAN single point with band energies, 2 runs (8 atoms, 54 k-points): 16 s (bands at 21 k-points) and 17 s (bands at 36 k-points) on 4 vCPUs (AMD EPYC).", "r²SCAN+SOC single point with band energies (8 atoms, 54 k-points, with a search for the band edges over many further k-points): 36 s on 16 vCPUs (AMD EPYC).", "Together these used 14 vCPU-minutes."]}}